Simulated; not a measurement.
{"formula": "K2Se2", "space_group": "P-62m", "property": "band gap under pressure", "method": {"name": "r²SCAN+rVV10, from cells of slightly less and more volume with the shape and atoms relaxed, at 0 K", "program": "dft", "known_error": "In our tests of r²SCAN on nine mostly stiff crystals without moments, the gap's dE/d ln V was on average 1.0 eV from the measured one and its dE/dP 7 meV per GPa, though a soft crystal's error per GPa can be many times that."}, "caution": "Some of these results are doubtful; see the notes after them.", "values": {"gap_slope_with_pressure_meV_per_GPa": -45.6, "gap_slope_with_log_volume_eV": 0.87, "least_direct_gap_slope_with_log_volume_eV": -0.48, "hydrostatic_bulk_modulus_GPa": 19.1}, "structure": {"cell": {"a": 8.842, "c": 5.995}, "sites": [["K", "3f", 0.3146, 0, 0], ["K", "3g", 0.6489, 0, 0.5], ["Se", "2e", 0, 0, 0.2994], ["Se", "4h", "1/3", "2/3", 0.2019]], "relaxed_in": "r²SCAN+rVV10", "starting_structure": "a calculated one from the Materials Project"}, "ground_state": {"method": "r²SCAN+rVV10", "program": "dft", "energy_above_hull_meV_per_atom": 0, "band_gap_eV": 1.01, "magnetic_order": "none"}, "notes_on_the_results": {"notes": ["With 2% less and more volume (steps of 0.02 in ln V), and the shape and atoms relaxed, the pressure changes by +0.40 and −0.36 GPa, which is a bulk modulus of 19.1 GPa. Each 1% of volume changes a by 0.28% and c by 0.44%.", "The r²SCAN+rVV10 gap changes by −18 meV when squeezed and by +17 meV when stretched, so dE/d ln V is 0.87 eV and dE/dP is −45.6 meV per GPa.", "The least direct gap changes by +10 meV when squeezed and by −10 meV when stretched, so its dE/d ln V is −0.48 eV and its dE/dP is 25.3 meV per GPa.", "A slope of under 1 eV in the volume is within the method's error, so even its sign is unsure.", "The remaining notes are on the crystal's structure and ground state.", "At its size, the gap in r²SCAN+rVV10 is typically 20 to 40% too narrow, by our tests, and can be under half the real one."]}, "run_times": {"this_property": ["r²SCAN+rVV10 relaxation in a fixed cell, 7 runs (12 atoms, 175 k-points): from 13 s (1 step) to 20 s (3 steps) on 16 vCPUs (AMD EPYC), summing to 1.9 min.", "r²SCAN+rVV10 single point with band energies, 3 runs (12 atoms, 36 k-points, bands at 29 k-points): 10 to 27 s each on 16 vCPUs, summing to 48 s.", "Together these used 44 vCPU-minutes."]}}